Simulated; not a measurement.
{"formula": "LiPtCd2", "space_group": "Fm-3m", "property": "Bader charges", "method": {"name": "r²SCAN, with Bader's analysis of the density", "program": "our DFT code", "known_error": "In our tests on over 100 crystals, our DFT code's and VASP's mean charges of an element differed by 0.01 e in the median, and by about 0.3 e at most, in perchlorates, where our DFT code's match a calculation with all the electrons."}, "notes": ["A Bader charge is not an oxidation state: in a salt it's usually smaller, and in an alloy it also counts how the atoms share the space.", "Our own script averages the atoms' charges, and gives any maximum of the density on a bond between two like atoms of a non-metal or metalloid to those atoms.", "Electrons between the atoms, as in an electride, count as an atom's unless the density has a maximum there.", "The values leave out spin–orbit coupling."], "structure": {"cell": {"a": 6.49}, "sites": [["Li", "4a", 0, 0, 0], ["Pt", "4b", 0.5, 0.5, 0.5], ["Cd", "8c", 0.25, 0.25, 0.25]], "relaxed_in": "r²SCAN", "starting_structure": "a calculated one from the Open Quantum Materials Database"}, "values": {"mean_charges_e": {"Li": 0.86, "Pt": -1.19, "Cd": 0.16}, "mean_basin_volumes_Å3": {"Li": 3.6, "Pt": 25.1, "Cd": 19.8}}, "ground_state": {"method": "r²SCAN", "program": "our DFT code", "energy_above_hull_meV_per_atom": 0, "magnetic_order": "none"}, "run_times": {"this_property": ["Our DFT code, r²SCAN single point with Bader charges (4 atoms, 15×15×15 k-mesh): 5 s on 4 vCPUs (AMD EPYC)."]}}